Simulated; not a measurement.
{"formula": "Ag2ZnGa2", "space_group": "Cmc2_1", "property": "plasma frequency and Fermi velocity", "method": {"name": "r²SCAN", "program": "The DFT code and BoltzTraP2 26.3.1", "known_error": "In our tests on 28 metals, its plasma frequencies missed the measured ones by 13% in the median and were mostly too high, most of all in the magnets Fe and FeSn, at 1.7 and 2.6 times the measured."}, "notes": ["BoltzTraP2 interpolated the bands from 516 irreducible k-points. The sums over the Fermi surface are at 300 K, without spin–orbit coupling. The plasma frequency is Drude's, unscreened. All electrons are taken to have one mean free path λ, which isn't calculated. Correlations that make electrons heavier are left out."], "caution": "The crystal's structure or ground state is in some doubt; see the notes after the results.", "structure": {"cell": {"a": 4.473, "b": 12.129, "c": 6.251}, "sites": [["Ag", "4a", 0, 0.111, 0], ["Ag", "4a", 0, 0.3096, 0.2494], ["Zn", "4a", 0, 0.1183, 0.4996], ["Ga", "4a", 0, 0.3141, 0.7375], ["Ga", "4a", 0, 0.5053, 0.4895]], "relaxed_in": "r²SCAN", "starting_structure": "a calculated one from the Alexandria database"}, "values": {"plasma_frequency_eV": 6.12, "rms_fermi_velocity_1e5_m_per_s": 10.5, "resistivity_times_mean_free_path_1e-16_ohm_m2": 14.4, "lowest_plasma_frequency_eV": 5.45, "highest_plasma_frequency_eV": 6.73, "resistivity_times_mean_free_path_along_best_axis_1e-16_ohm_m2": 12.2, "resistivity_times_mean_free_path_along_worst_axis_1e-16_ohm_m2": 17.4}, "ground_state": {"method": "r²SCAN", "program": "dft", "energy_above_hull_meV_per_atom": 79, "magnetic_order": "none"}, "notes_on_the_results": {"notes": ["The plasma frequency is 6.73 eV along a, 6.10 along c and 5.45 along b, with a root mean square of 6.12. On their own k-mesh, these sums have 0.22 states per eV and atom at the Fermi level.", "The resistivity times λ is 12.2 × 10⁻¹⁶ Ω m² along a, 14.7 along c and 17.4 along b, with a harmonic mean of 14.4.", "The remaining notes are on the crystal's structure and ground state.", "The crystal's relaxation moved far from the starting structure."]}, "run_times": {"this_property": ["r²SCAN single point with band energies, 5 runs (10 atoms, 300 k-points): from 16 s (bands at 99 k-points) to 59 s (bands at 320 k-points) on 16 vCPUs, summing to 2.5 min.", "BoltzTraP2, band interpolation and Boltzmann transport, 3 runs (10 atoms, 7 bands): from 13 s (99 irreducible k-points) to 14 s (516 irreducible k-points) on 4 vCPUs (Intel Xeon), summing to 40 s.", "Together these used 43 vCPU-minutes."]}}